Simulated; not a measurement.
{"formula": "Ni2Fe3V(PO4)6", "space_group": "R3", "property": "refractive index and optical absorption", "method": {"name": "r²SCAN+U by independent particles, moved to HSE06's gap, without excitons, local fields, phonons or spin–orbit coupling", "program": "dft", "known_error": "We have no test on magnets, and in our tests on 54 other crystals with direct gaps over 1.2 eV, it missed the refractive index measured below the gap by 3% on average."}, "notes": ["In a magnet one shift for all transitions is crude, and those within an ion's own shell, which colour many such crystals, are missing.", "The onsets share the error of HSE06's gap. In our tests on 44 magnetic insulators of 3d metals, HSE06 missed the measured gap, mostly an edge of absorption, by 0.7 eV on average, and was usually too wide.", "The remaining notes are on the crystal's structure and ground state.", "In our tests on oxides, the gap in r²SCAN with a U missed measured ones by 0.5 eV on average, and was about as often too wide as too narrow.", "r²SCAN+U can choose the wrong magnetic order, or give one to a crystal that really has none."], "caution": "The crystal's structure or ground state is in some doubt; see the notes after the results.", "values": {"refractive_index_at_long_wavelengths": 1.93, "electronic_permittivity": 3.72, "refractive_index_at_589_nm": 2.06, "refractive_index_at_589_nm_by_polarisation": {"across c": 2.07, "along c": 2.03}, "birefringence_at_long_wavelengths": 0.006, "birefringence_at_589_nm": 0.044, "abbe_number": null, "onset_of_direct_absorption_at_1_per_μm_eV": 2.71, "onset_above_band_gap_eV": 0.13, "onset_of_direct_absorption_at_10_per_μm_eV": 2.88, "direct_absorption_at_589_nm_per_μm": 0, "efficiency_of_an_ideal_solar_cell_0.5_μm_thick_by_direct_absorption_percent": 8.5}, "structure": {"cell": {"a": 8.529, "c": 20.295}, "sites": [["Ni", "3a", 0, 0, 0.0007], ["Ni", "3a", 0, 0, 0.499], ["Fe", "3a", 0, 0, 0.1414], ["Fe", "3a", 0, 0, 0.6432], ["Fe", "3a", 0, 0, 0.8555], ["V", "3a", 0, 0, 0.3535], ["P", "9b", 0.039, 0.369, 0.4151], ["P", "9b", 0.0379, 0.6684, 0.9143], ["O", "9b", 0.0116, 0.8253, 0.3089], ["O", "9b", 0.0092, 0.1715, 0.4206], ["O", "9b", 0.0226, 0.8361, 0.9287], ["O", "9b", 0.1375, 0.4622, 0.4779], ["O", "9b", 0.1459, 0.4607, 0.3539], ["O", "9b", 0.1469, 0.6845, 0.8542], ["O", "9b", 0.1648, 0.483, 0.74], ["O", "9b", 0.1674, 0.6855, 0.24]], "relaxed_in": "r²SCAN+U (U = 2.4 eV on Ni, 2.5 eV on Fe and 1 eV on V)", "starting_structure": "a calculated one from the Materials Project"}, "ground_state": {"method": "r²SCAN+U", "program": "dft", "energy_above_hull_meV_per_atom": 30, "magnetic_order": "ferrimagnetic", "kind_of_order_is_decided_in_this_method": false}, "notes_on_the_results": {"notes": ["Every transition is moved up by 1.01 eV, which makes the least direct gap 2.58 eV, as in HSE06. That is also its band gap.", "The transition across r²SCAN+U's least direct gap, at Γ, is forbidden or nearly so: its Kane energy 2|p|²/m is under 0.01 eV. The first transition at that point whose mean Kane energy is 1 eV or more lies 2.83 eV higher.", "Some polarisation reaches 1 per μm at 2.70 eV, and at 2.81 eV all of them do, a spread of 0.11 eV. By axis, it is first reached at 2.70 eV across c and 2.81 eV along c.", "Up to 10 eV, the mean ε₂, smoothed by 0.1 eV, has peaks of 2.7 at 3.4 eV, 3.1 at 4.4 eV and 2.2 at 5.5 eV.", "The mean index rises by 0.1777 from 656 to 486 nm, for an Abbe number of 6.0, which doesn't count, since the crystal absorbs at or near those wavelengths.", "Sunlight (AM1.5G) offers 5.3 mA/cm² above the band gap of 2.58 eV, of which a film 500 nm thick on a mirror, with no reflection at its front, absorbs 4.0. With only the radiative loss of a perfect absorber with that gap, a film's efficiency would be 8.5%.", "The remaining notes are on the crystal's structure and ground state.", "The magnetic order is undecided, since the lowest states are too close to rank with confidence."]}, "run_times": {"this_property": ["HSE06 single point with band energies (36 atoms, 16 k-points, bands at 2 k-points, spin-polarised): 1.9 min on 16 vCPUs (AMD EPYC).", "r²SCAN+U single point with independent-particle optics (36 atoms, 98 k-points, 263 bands, k·p interpolation between the k-points, spin-polarised): 1.9 min on 16 vCPUs (AMD EPYC).", "r²SCAN+U single point with independent-particle optics (36 atoms, 98 k-points, 1 k-point for the optics, 79 empty bands, spin-polarised): 2.0 min on 16 vCPUs (AMD EPYC).", "Together these used 93 vCPU-minutes."]}}